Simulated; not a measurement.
{"formula": "Ca3Al2N4", "space_group": "C2/c", "property": "Seebeck coefficient against doping and temperature", "of": {"carriers": "electrons"}, "method": {"name": "Boltzmann equation at a constant relaxation time, on HSE06's bands with spin–orbit coupling, as our own script fitted them to its levels and r²SCAN's", "program": "The DFT code and BoltzTraP2 26.3.1"}, "notes": ["BoltzTraP2 interpolated the bands from 268 k-points that symmetry leaves distinct, and misses further points near the edges by about 1 meV.", "Each mass is that of one parabolic band with as many electrons and the same conductivity or Seebeck coefficient.", "The values without an axis are for grains of all orientations side by side. In so low a symmetry the axes are the conductivity's principal ones, which are found anew at each doping and temperature.", "While one sign of carrier conducts, the coefficient depends on how the relaxation time changes with energy, and not on its length. The second set of values has scattering in proportion to the density of states, which in doped crystals missed measurements by more, nearly always falling short, and sometimes had the wrong sign.", "The highest power factor is sought among the dopings of 10¹⁷ to 10²¹ per cm³ that give the coefficient the carriers' own sign, and leave the Fermi level within 0.5 eV of the gap.", "Doping only moves the Fermi level in the static crystal's bands, which is crude at 10²¹ per cm³. Phonon drag and polarons are left out, and whether the crystal can be so doped or so heated isn't calculated.", "The remaining notes are on the crystal's structure and ground state.", "The gap in r²SCAN is typically 20 to 30% too narrow, by our tests."], "caution": "Some of these results are doubtful; see the notes after them.", "values": {"net_doping_per_cm3": [1e+18, 1e+19, 1e+20, 1e+21], "seebeck_coefficient_microvolt_per_K": {"300 K": [-527, -330, -145, -41], "600 K": [-612, -415, -222, -78], "900 K": [-666, -469, -274, -110]}, "seebeck_coefficient_with_scattering_by_density_of_states_microvolt_per_K": {"300 K": [-485, -289, -112, -15], "600 K": [-566, -369, -178, -36], "900 K": [-613, -415, -221, -59]}, "seebeck_coefficient_by_axis_microvolt_per_K": {"best conducting": {"300 K": [-522, -325, -141, -40], "600 K": [-607, -409, -218, -79], "900 K": [-663, -465, -271, -110]}, "second": {"300 K": [-532, -335, -150, -41], "600 K": [-618, -420, -227, -76], "900 K": [-669, -471, -276, -105]}, "third": {"300 K": [-535, -338, -151, -43], "600 K": [-619, -421, -228, -80], "900 K": [-673, -475, -280, -114]}}, "conductivity_over_relaxation_time_1e18_per_ohm_m_s": {"300 K": [0.025, 0.25, 2.5, 22], "600 K": [0.024, 0.24, 2.4, 21], "900 K": [0.023, 0.23, 2.3, 20]}, "conductivity_over_relaxation_time_by_axis_1e18_per_ohm_m_s": {"best conducting": {"300 K": [0.04, 0.4, 3.9, 32], "600 K": [0.037, 0.37, 3.7, 31], "900 K": [0.035, 0.35, 3.4, 31]}, "second": {"300 K": [0.021, 0.21, 2.1, 20], "600 K": [0.021, 0.21, 2.1, 20], "900 K": [0.02, 0.2, 2.0, 19]}, "third": {"300 K": [0.013, 0.13, 1.3, 13], "600 K": [0.013, 0.13, 1.3, 13], "900 K": [0.013, 0.13, 1.3, 12]}}, "fermi_level_above_the_conduction_band_bottom_eV": {"300 K": [-0.1, -0.03, 0.05, 0.27], "600 K": [-0.24, -0.12, 0.01, 0.26], "900 K": [-0.41, -0.23, -0.04, 0.24]}, "conductivity_mass_in_electron_masses": {"300 K": [1.1, 1.1, 1.1, 1.3], "600 K": [1.2, 1.2, 1.2, 1.3], "900 K": [1.2, 1.2, 1.2, 1.4]}, "seebeck_mass_in_electron_masses": {"300 K": [1.3, 1.3, 1.3, 1.4], "600 K": [1.3, 1.3, 1.3, 1.4], "900 K": [1.3, 1.3, 1.3, 1.3]}, "highest_power_factor_over_relaxation_time_1e10_W_per_m_K2_s": {"300 K": 5.2, "600 K": 14, "900 K": 25}, "doping_at_that_power_factor_per_cm3": {"300 K": 1e+20, "600 K": 3e+20, "900 K": 7e+20}, "seebeck_coefficient_at_that_power_factor_microvolt_per_K": {"300 K": -145, "600 K": -133, "900 K": -135}, "gap_of_these_bands_eV": 3.75}, "structure": {"cell": {"a": 10.553, "b": 8.23, "c": 5.495, "beta": 92.14}, "sites": [["Ca", "4e", 0, 0.1014, 0.25], ["Ca", "8f", 0.1157, 0.362, 0.546], ["Al", "8f", 0.2047, 0.1187, 0.912], ["N", "8f", 0.1221, 0.319, 0.0194], ["N", "8f", 0.1632, 0.0734, 0.5817]], "relaxed_in": "r²SCAN", "starting_structure": "a measured one from the Crystallography Open Database"}, "ground_state": {"method": "r²SCAN", "program": "dft", "energy_above_hull_meV_per_atom": 0, "magnetic_order": "none"}, "notes_on_the_results": {"notes": ["The bands are r²SCAN's, corrected by a fit to HSE06's own levels at 41 k-points. Near the edges the fit misses a point that is left out of it by about 5 meV, on average.", "The bands have a gap of 3.75 eV, against a gap of 2.95 eV in r²SCAN with spin–orbit coupling.", "Within 0.3 eV of their bottom, the conduction bands have minima at Γ (one valley) and at Γ (one valley, 0.28 eV higher)."], "on_the_method": {"known_error": "In our only tests with gaps over 1 eV in r²SCAN, on three oxides and TiCoSb, whose gaps reach 2.2 eV, it fell short of all 14 measured coefficients, typically by a third."}}, "run_times": {"this_property": ["r²SCAN+SOC single point with band energies, 6 runs (18 atoms, 48 k-points): from 13 s (bands at 9 k-points) to 46 s (bands at 87 k-points) on 16 vCPUs (AMD EPYC), summing to 2.6 min.", "Gaussian-process model of a hybrid's correction to the bands, 3 runs: 2 s each on 4 vCPUs (Intel Xeon), summing to 6 s.", "HSE06+SOC single point with band energies, 2 runs (18 atoms, 16 k-points, light settings): 2.4 min (bands at 14 k-points) and 2.9 min (bands at 18 k-points) on 16 vCPUs (AMD EPYC).", "BoltzTraP2, band interpolation and Boltzmann transport (18 atoms, 15 bands, 268 irreducible k-points): 6 s on 4 vCPUs (Intel Xeon).", "BoltzTraP2, band interpolation and search for valleys (18 atoms, 15 bands, 268 irreducible k-points): 3 s on 4 vCPUs (Intel Xeon).", "Together these used 2.1 vCPU-hours."]}}